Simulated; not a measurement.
{"formula": "Zr2FePdBi2", "space_group": "I-42d", "property": "spin–orbit splittings at the band edges", "method": {"name": "r²SCAN with spin–orbit coupling", "program": "dft", "known_error": "In our tests on 11 semiconductors with no atom heavier than tellurium, r²SCAN's split-off energies were typically 5% under the measured ones (in Carrier and Wei, arXiv:cond-mat/0403409), while its gaps are usually too narrow, and its spin splittings have had only one test against measurement (Sakano et al., arXiv:1205.3005)."}, "notes": ["The bands, and so the gap, were made self-consistent with spin–orbit coupling, with no atom moved.", "Coordinates of k are in the reciprocal axes of the conventional cell.", "The remaining notes are on the crystal's structure and ground state.", "r²SCAN puts the magnetic metals Cr, Fe and Co too low in energy beside many of their compounds, so one that has been made can seem unstable, most of all where that element is among its competing phases."], "caution": "Some of these results are doubtful; see the notes after them.", "values": {"r²SCAN_gap_without_the_coupling_eV": 0.78, "r²SCAN_gap_with_the_coupling_eV": 0.76, "valence_top_at": "zone-boundary point k = (0.5, 0.5, 0)", "conduction_bottom_at": "near k = (0.02, 0, 0.73)", "valence_spin_splitting_meV": 0, "valence_spin_splitting_coefficient_α_eV_Å": 0.09, "conduction_spin_splitting_meV": 4}, "structure": {"cell": {"a": 6.357, "c": 12.594}, "sites": [["Zr", "8d", 0.2371, 0.25, 0.125], ["Fe", "4a", 0, 0, 0], ["Pd", "4b", 0, 0, 0.5], ["Bi", "8d", 0.7626, 0.25, 0.125]], "relaxed_in": "r²SCAN", "starting_structure": "a calculated one from the Open Quantum Materials Database"}, "ground_state": {"method": "r²SCAN", "program": "dft", "energy_above_hull_meV_per_atom": 54, "magnetic_order": "none"}, "notes_on_the_results": {"notes": ["In so narrow a gap the coupling may have inverted the bands, which this calculation doesn't check.", "Without the coupling, neither edge is a threefold level that lies clear of the other bands, so no split-off energy is given.", "Spins at the valence edge: the band's two branches lie within 1 meV of each other. Near the zone-boundary point k = (0.5, 0.5, 0) they part by 2αk, with a linear coefficient α of 0.09 eV Å along [1 1 0], 0.06 along [0 0 1], and next to nothing at right angles to both. The spins keep mostly to one axis, along [1 −1 0]. Their component along it makes up 100% of their squared length, with each direction of k weighted by its splitting squared. The points that are equivalent to it, or nearly, have other axes, and over them all the share is 50%. Rashba's pattern makes up 50% of the spins' squared length, with the same weights.", "Spins at the conduction edge: the band's two branches lie 3.8 meV apart. The edge lies 0.137 Å⁻¹ from the zone-boundary point k = (0, 0, 1), where time reversal makes them meet, and 46 meV lower than the band there. That is more than the splitting, so the edge has been moved by something else, and no linear coefficient describes it.", "The remaining notes are on the crystal's structure and ground state.", "Spin–orbit coupling narrows the gap in r²SCAN little, if at all. In our tests on such compounds of Pb, Bi or Po, that gap was typically 20 to 30% narrower than HSE06's, which may itself be too wide."]}, "run_times": {"this_property": ["r²SCAN+SOC single point with band energies (12 atoms, 75 k-points, with a search for the band edges over many further k-points): 54 s on 16 vCPUs (AMD EPYC)."]}}